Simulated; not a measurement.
{"formula": "RbGd2CuSe4", "space_group": "Cmcm", "property": "magnetic ordering temperature, exchange couplings and magnons", "method": {"name": "r²SCAN+rVV10 fit to collinear orders' energies, with a classical Monte Carlo", "program": "The DFT code and UppASD 6.0.2", "known_error": "Our tests had too few crystals with such spins to give its error."}, "notes": ["The couplings are from the energies of collinear orders, with the relaxed crystal held. 17 runs were made, in cells of up to 32 atoms. The k-meshes have 12 to 24 points.", "The magnons are from linear spin-wave theory without anisotropy.", "The Curie–Weiss temperature is much rougher than an ordering temperature, and can have the wrong sign where couplings compete.", "A coupling's neighbours are the number of such pairs that an atom of its first site has, on average.", "With the same couplings, quantum spins S would have mean-field and Curie–Weiss temperatures (S + 1)/S times as large as these classical ones.", "The model leaves out the spins' dipolar energy, which matters where they order at a few kelvin.", "The remaining notes are on the crystal's structure and ground state.", "r²SCAN+rVV10 can choose the wrong magnetic order, or give one to a crystal that really has none."], "caution": "Some of these results are doubtful; see the notes after them.", "structure": {"cell": {"a": 4.139, "b": 14.245, "c": 14.341}, "sites": [["Rb", "4c", 0, 0.1089, 0.25], ["Gd", "8f", 0, 0.3655, 0.0627], ["Cu", "4c", 0, 0.8372, 0.25], ["Se", "4a", 0, 0, 0], ["Se", "4c", 0, 0.4293, 0.25], ["Se", "8f", 0, 0.2633, 0.6117]], "relaxed_in": "r²SCAN+rVV10", "starting_structure": "a measured one from the Crystallography Open Database"}, "values": {"neel_temperature_K": 10.0, "mean_field_temperature_K": 15, "curie_weiss_temperature_K": -19, "model_keeps_the_order": true, "magnon_bandwidth_meV": 1.2, "fastest_magnon_speed_km_per_s": 0.62, "slowest_magnon_speed_km_per_s": 0.32, "mean_spins_with_what_they_induce_μB": {"Gd": 7.0}, "chief_couplings": [{"pair": "Gd–Gd", "distance_Å": 4.14, "neighbours": 2, "spins": "parallel", "J_meV": -0.14}, {"pair": "Gd–Gd", "distance_Å": 4.23, "neighbours": 1, "spins": "opposed", "J_meV": -0.26}, {"pair": "Gd–Gd", "distance_Å": 4.28, "neighbours": 2, "spins": "opposed", "J_meV": -1.03}, {"pair": "Gd–Gd", "distance_Å": 5.37, "neighbours": 1, "spins": "opposed", "J_meV": -0.42}, {"pair": "Gd–Gd", "distance_Å": 5.92, "neighbours": 2, "spins": "opposed", "J_meV": -0.76}, {"pair": "Gd–Gd", "distance_Å": 6.78, "neighbours": 2, "spins": "opposed", "J_meV": -0.06}, {"pair": "Gd–Gd", "distance_Å": 7.42, "neighbours": 4, "spins": "parallel", "J_meV": 0.01}, {"pair": "Gd–Gd", "distance_Å": 8.16, "neighbours": 4, "spins": "parallel", "J_meV": -0.06}]}, "ground_state": {"method": "r²SCAN+rVV10", "program": "dft", "energy_above_hull_meV_per_atom": 0, "magnetic_order": "antiferromagnetic"}, "notes_on_the_results": {"notes": ["They are fitted to E = −Σ J e·e over pairs of unit vectors, so a positive J favours parallel spins. There are 9 couplings, out to 8.2 Å, which take in those of longer bonds. Of the couplings, 1 is too small to tell from none, and taken as none. The fit has no separate term for one bond within that reach, at 7.25 Å, so its coupling is either missing or taken in by others. The model lacks a coupling between spins two steps apart along a row of neighbours, at 8.3 Å, which no order in a merely doubled cell can show. The fit misses the energies by 0.01 meV per spin, where those energies span 4.4 meV per spin.", "All of one atom's couplings add up to: Gd +3.89 meV. In such a sum each counts as positive where it favours this order. In the model, parallel spins lie 4.4 meV per spin above this order, with the structure held.", "In the model this order is stable against every small turn, so no spiral, canting or other order lies lower. But the coupling that the model lacks, two steps along a row, can turn such an order into a spiral, and usually lowers the ordering temperature. So a spiral isn't ruled out for the crystal.", "The remaining notes are on the crystal's structure and ground state.", "At its size, the gap in r²SCAN+rVV10 is typically 20 to 40% too narrow, by our tests, and can be under half the real one."]}, "run_times": {"this_property": ["r²SCAN+rVV10 single point, 4 runs (16 atoms, 24 k-points, spin-polarised): 35 to 47 s each on 4 vCPUs (AMD EPYC), summing to 2.7 min.", "r²SCAN+rVV10 single point, 13 runs (32 atoms, spin-polarised): from 16 s (12 k-points) to 37 s (24 k-points) on 16 vCPUs (AMD EPYC), summing to 5.2 min.", "UppASD, classical Heisenberg Monte Carlo temperature scan with the model's ground state and spin waves (4 spins and 36 couplings per cell, supercells of some thousands of spins): 42 s on 16 vCPUs (AMD EPYC).", "Together these used 1.7 vCPU-hours."]}}